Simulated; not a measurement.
{"formula": "TiNi9Al2", "space_group": "P4/mmm", "property": "Bader charges", "method": {"name": "r²SCAN, with Bader's analysis of the density", "program": "our DFT code", "known_error": "In our tests on over 100 crystals, our DFT code's and VASP's mean charges of an element differed by 0.01 e in the median, and by about 0.3 e at most, in perchlorates, where our DFT code's match a calculation with all the electrons."}, "notes": ["Sites are numbered by element in the order of the structure's list, and are given only where an element's atoms differ by 0.05 e or more.", "A Bader charge is not an oxidation state: in a salt it's usually smaller, and in an alloy it also counts how the atoms share the space.", "Our own script averages the atoms' charges, and gives any maximum of the density on a bond between two like atoms of a non-metal or metalloid to those atoms.", "Electrons between the atoms, as in an electride, count as an atom's unless the density has a maximum there."], "caution": "The crystal's structure or ground state is in some doubt; see the notes after the results.", "structure": {"cell": {"a": 3.547, "c": 10.573}, "sites": [["Ti", "1a", 0, 0, 0], ["Ni", "1c", 0.5, 0.5, 0], ["Ni", "2e", 0, 0.5, 0.5], ["Ni", "2h", 0.5, 0.5, 0.335], ["Ni", "4i", 0, 0.5, 0.1693], ["Al", "2g", 0, 0, 0.3358]], "relaxed_in": "r²SCAN", "starting_structure": "a calculated one from the Alexandria database"}, "values": {"mean_charges_e": {"Ti": 1.45, "Ni": -0.61, "Al": 2.03}, "charges_of_unlike_sites_e": {"Ni1": -0.48, "Ni2": -0.7, "Ni3": -0.66, "Ni4": -0.58}, "mean_basin_volumes_Å3": {"Ti": 8.7, "Ni": 12.7, "Al": 5.1}}, "ground_state": {"method": "r²SCAN", "program": "our DFT code", "energy_above_hull_meV_per_atom": 0, "magnetic_order": "ferromagnetic", "kind_of_order_is_decided_in_this_method": false}, "notes_on_the_results": {"notes": ["The remaining notes are on the crystal's structure and ground state.", "The magnetic order is undecided, since the lowest states are too close to rank with confidence. DFT often gives a metal weak moments that the real one lacks, so this one's may not be real."]}, "run_times": {"this_property": ["Our DFT code, r²SCAN single point with Bader charges (12 atoms, 784 k-points, spin-polarised): 39 s on 16 vCPUs (AMD EPYC)."]}}